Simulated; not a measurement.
{"formula": "HgO", "space_group": "Pnma", "property": "phonon spectrum", "method": {"name": "harmonic phonons by finite displacements in r²SCAN+rVV10", "program": "The DFT code for the forces and phonopy 4.13 for the dynamical matrices, with our own scripts for the force constants, their interpolation and the sums", "known_error": "In our tests of r²SCAN on insulators without moments, the highest optical frequency at Γ, without any longitudinal shift, was typically 1.3% from the measured one (91 crystals) and the entropy at 298 K 1.2% (62), with nine in ten within about 6 and 4%, but one soft polar mode was 30% too low. Those tests had phonopy's usual interpolation, and not this one, which hasn't been tested against measurement. It's least sure for the softest sound waves, which it can make too stiff or too soft, and so for the displacements, above all in layers, chains or molecules."}, "notes": ["The force constants are from frozen waves at 8 distinct wavevectors, on a superlattice that is at least 7 Å across.", "The LO–TO splitting is from Born charges and ε∞ found by perturbation theory with r²SCAN.", "The optical frequencies at Γ are without the shift of the longitudinal modes.", "The sums over the modes are given whether or not the crystal survives to each temperature, and leave out anharmonicity and thermal expansion.", "An instability between the calculated wavevectors could be missed, as could a weak one to a uniform strain.", "The Debye temperature is that of a Debye spectrum with the same mean frequency, and can lie far from the usual one, which rests on the sound waves.", "Wavevectors q are in the reciprocal axes of the conventional cell.", "The values leave out spin–orbit coupling.", "The remaining notes are on the crystal's structure and ground state.", "The gap in r²SCAN+rVV10 is typically 20 to 30% too narrow, by our tests."], "caution": "Some of these results are doubtful; see the notes after them.", "structure": {"cell": {"a": 6.642, "b": 5.484, "c": 3.519}, "sites": [["Hg", "4c", 0.1146, 0.25, 0.249], ["O", "4c", 0.3636, 0.25, 0.5857]], "relaxed_in": "r²SCAN+rVV10", "starting_structure": "a measured one from the Crystallography Open Database"}, "values": {"has_imaginary_modes": false, "highest_frequency_cm-1": 664, "optical_frequencies_at_gamma_cm-1": [37, 42, 62, 64, 67, 74, 83, 118, 124, 144, 148, 168, 254, 349, 389, 480, 481, 559, 572, 578, 588], "highest_longitudinal_frequency_at_gamma_cm-1": 664, "frequencies_at_zone_boundary_cm-1": {"q = (0, 1/2, 1/2)": [26, 26, 45, 45, 69, 69, 88, 88, 88, 88, 140, 140, 153, 153, 225, 225, 420, 420, 502, 502, 515, 515, 590, 590], "q = (0, 1/2, 0)": [27, 27, 27, 27, 61, 61, 64, 64, 70, 70, 138, 138, 149, 149, 273, 273, 370, 370, 480, 480, 561, 561, 584, 584], "q = (0, 0, 1/2)": [28, 28, 46, 46, 67, 67, 79, 79, 86, 86, 111, 111, 140, 140, 224, 224, 418, 418, 507, 507, 518, 518, 590, 590], "q = (1/2, 0, 0)": [30, 30, 32, 32, 51, 51, 78, 78, 93, 93, 100, 100, 136, 136, 212, 212, 410, 410, 437, 437, 583, 583, 627, 627], "q = (1/2, 0, 1/2)": [40, 40, 64, 64, 67, 67, 79, 79, 89, 89, 92, 92, 150, 150, 204, 204, 449, 449, 469, 469, 551, 551, 568, 568], "q = (1/2, 1/2, 0)": [40, 40, 40, 40, 58, 58, 58, 58, 100, 100, 100, 100, 206, 206, 206, 206, 423, 423, 423, 423, 594, 594, 594, 594], "q = (1/2, 1/2, 1/2)": [52, 52, 52, 52, 85, 85, 85, 85, 87, 87, 87, 87, 197, 197, 197, 197, 457, 457, 457, 457, 558, 558, 558, 558]}, "dispersion_cm-1": {"(ζ, 0, 0)": {"ζ = 0": [0, 0, 0, 37, 42, 64, 66, 67, 74, 83, 118, 124, 144, 148, 168, 254, 349, 389, 480, 481, 559, 572, 588, 664], "ζ = 1/8*": [6, 6, 22, 42, 43, 62, 63, 65, 73, 82, 111, 140, 142, 144, 166, 251, 354, 393, 470, 480, 561, 579, 588, 662], "ζ = 1/4*": [13, 14, 41, 44, 52, 57, 59, 64, 74, 81, 114, 128, 134, 159, 166, 243, 368, 404, 453, 470, 568, 588, 593, 654], "ζ = 3/8*": [21, 23, 40, 41, 47, 55, 72, 76, 80, 80, 112, 119, 124, 148, 190, 230, 387, 419, 432, 455, 576, 587, 610, 642], "ζ = 1/2": [30, 30, 32, 32, 51, 51, 78, 78, 93, 93, 100, 100, 136, 136, 212, 212, 410, 410, 437, 437, 583, 583, 627, 627]}, "(0, ζ, 0)": {"ζ = 0": [0, 0, 0, 37, 42, 62, 64, 67, 74, 83, 118, 124, 144, 148, 254, 291, 349, 389, 480, 481, 559, 572, 578, 588], "ζ = 1/8*": [7, 8, 18, 36, 41, 62, 64, 67, 73, 82, 122, 127, 144, 148, 256, 289, 351, 388, 480, 481, 559, 571, 579, 588], "ζ = 1/4*": [14, 15, 33, 36, 38, 62, 64, 68, 73, 78, 129, 133, 146, 148, 261, 285, 356, 384, 480, 480, 559, 568, 580, 587], "ζ = 3/8*": [21, 22, 31, 33, 50, 62, 64, 69, 71, 72, 135, 137, 147, 149, 267, 279, 363, 378, 480, 480, 560, 564, 582, 586], "ζ = 1/2": [27, 27, 27, 27, 61, 61, 64, 64, 70, 70, 138, 138, 149, 149, 273, 273, 370, 370, 480, 480, 561, 561, 584, 584]}, "(0, 0, ζ)": {"ζ = 0": [0, 0, 0, 37, 42, 62, 64, 67, 74, 83, 118, 124, 144, 155, 168, 254, 349, 389, 481, 533, 559, 572, 578, 588], "ζ = 1/8*": [10, 12, 26, 36, 49, 66, 67, 68, 73, 79, 123, 126, 143, 152, 172, 250, 363, 396, 482, 529, 553, 559, 585, 589], "ζ = 1/4*": [17, 23, 32, 53, 64, 65, 71, 73, 76, 76, 122, 128, 141, 145, 189, 241, 390, 409, 487, 519, 537, 540, 589, 590], "ζ = 3/8*": [23, 30, 34, 58, 68, 69, 72, 76, 83, 84, 112, 121, 140, 141, 209, 233, 412, 416, 498, 512, 523, 524, 589, 590], "ζ = 1/2": [28, 28, 46, 46, 67, 67, 79, 79, 86, 86, 111, 111, 140, 140, 224, 224, 418, 418, 507, 507, 518, 518, 590, 590]}}, "density_of_states": {"bin_width_cm-1": 40, "percent_of_modes": [7, 28, 9, 10, 4, 6, 1, 0, 0, 2, 6, 5, 4, 5, 11, 1, 0]}, "mean_frequency_cm-1": 235, "mean_frequency_by_element_cm-1": {"Hg": 91, "O": 379}, "debye_temperature_of_the_mean_frequency_K": 451, "widest_gap_cm-1": 58, "branch_groups": [{"branches": 16, "range_cm-1": [0, 291], "kinetic_energy_percent": {"Hg": 72, "O": 28}}, {"branches": 8, "range_cm-1": [349, 664], "kinetic_energy_percent": {"O": 94}}], "zero_point_energy_meV_per_atom": 43.8, "vibrational_free_energy_meV_per_atom": {"50 K": 42, "100 K": 36, "200 K": 14, "298 K": -18, "600 K": -154, "1000 K": -393}, "vibrational_entropy_J_per_K_mol_atoms": {"50 K": 7.3, "100 K": 15.5, "200 K": 26.9, "298 K": 34.9, "600 K": 50.9, "1000 K": 63.3}, "isochoric_heat_capacity_J_per_K_mol_atoms": {"50 K": 9.6, "100 K": 14.1, "200 K": 18.8, "298 K": 21.4, "600 K": 23.9, "1000 K": 24.5}, "isochoric_specific_heat_at_298_K_J_per_g_K": 0.197, "mean_on_site_force_constant_N_per_m": {"Hg": 212, "O": 165}, "rms_displacement_along_one_axis_at_298_K_Å": {"Hg": 0.12, "O": 0.14}, "rms_displacement_along_one_axis_at_0_K_Å": {"Hg": 0.038, "O": 0.066}, "rms_displacement_by_axis_at_298_K_Å": {"Hg": {"a": 0.116, "b": 0.123, "c": 0.12}, "O": {"a": 0.126, "b": 0.164, "c": 0.126}}}, "measured": ["The measured heat capacity is 22.05 J/(K·mol of atoms), at 298 K (quoted by the CRC Handbook of Chemistry and Physics, 2000).", "The measured standard entropy is 35.15 J/(K·mol of atoms), at 298 K (quoted by the CRC Handbook of Chemistry and Physics, 2000).", "A measured heat capacity is at constant pressure, and so tends to lie above one at constant volume. It also includes any share of the spins and of the conduction electrons.", "A measured entropy includes any share of the spins and of the conduction electrons, and what expansion adds, which a value at a fixed volume leaves out.", "Measured: heat capacity 44.1 J/(mol K) (298 K).", "Measured: heat capacity 44.06 J/(mol K) (red orthorhombic, single crystal, 298 K).", "Measured: heat capacity 44.06 J/(mol K), or 22.03 J/(K·mol of atoms) (red orthorhombic, single crystal, 298 K).", "Measured: standard entropy 70.3 J/(mol K) (298.15 K, evaluated compilation).", "Measured: standard entropy 70.3 J/(mol K) (red, 298.15 K).", "Measured: standard entropy 70.27 J/(mol K) (298 K)."], "ground_state": {"method": "r²SCAN+rVV10", "program": "dft", "energy_above_hull_meV_per_atom": 0, "magnetic_order": "none"}, "notes_on_the_results": {"notes": ["For the interpolation, each force constant, apart from the dipoles' part, which is summed by Ewald's method, is shared among its pair's periodic images, with weights that fall as the seventh power of their distance, and the shares are then adjusted to meet Born and Huang's conditions of rotational invariance and zero stress. That leaves the modes at the superlattice's own wavevectors as they were calculated.", "The zone's boundary is listed only where a wave doubles the cell. The softest mode there has 93% of its kinetic energy on Hg, and moves the atoms mostly along a.", "The displacements are rough, since they rest on long waves that slide layers, chains or molecules past one another.", "The dispersion's lines are in the reciprocal axes of the conventional cell, and run from Γ up to the wave that doubles the primitive cell. A point with * is interpolated, which is least sure for the lowest branches, and can make a real mode imaginary, or an imaginary one real. At ζ = 0 the longitudinal modes have their shift for that direction. On a superlattice under 10 Å across, a low mode with * can be off by half or more, as one was in our test of HfVGe."]}, "run_times": {"this_property": ["r²SCAN+rVV10 single point, 9 runs (8 atoms, 192 k-points): 10 to 20 s each on 4 vCPUs (AMD EPYC), summing to 2.8 min.", "r²SCAN+rVV10 single point, 24 runs (16 atoms, 96 k-points): 10 to 16 s each on 16 vCPUs (AMD EPYC), summing to 5.2 min.", "r²SCAN DFPT permittivity and Born charges with their ground state (8 atoms, 120 k-points, further k-points of its own for the field's response): 17 s on 16 vCPUs (AMD EPYC).", "phonopy, phonon spectrum and thermal properties from given force constants (8 atoms): 1 s on 4 vCPUs (AMD EPYC).", "phonopy, phonon spectrum and thermal properties from given force constants (8 atoms): 10 s on 1 vCPU (Intel Xeon).", "phonopy, phonon density of states from given force constants (8 atoms): 2 s on 1 vCPU (Intel Xeon).", "phonopy, phonon dispersion from given force constants (8 atoms): 1 s on 1 vCPU (Intel Xeon).", "Together these used 1.7 vCPU-hours."]}}